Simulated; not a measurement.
{"formula": "Tb7RhBr12", "space_group": "R-3", "property": "relaxed structure and formation energy", "method": {"name": "r²SCAN+rVV10", "program": "our DFT code", "known_error": "On compounds with a large volume per atom in our tests, it missed measured formation enthalpies by 0.06 eV per atom and volumes by 1.7% on average. Its competing phases and elements may have used any of our builds. Put on one zero, their energies agreed within 0.13 meV per atom in nine of ten, but about one magnetic run in fifty ended in another state."}, "notes": ["The hull is built from a list of measured and predicted phases of these elements, in the same method. Most of those were relaxed by a learned potential and then loosely by DFT, which in a few left the potential's cell as it was.", "A label such as Tb1 counts that element's sites, in the structure's order.", "Our list of phases has no other structure of this formula, so none was compared.", "Tb is calculated as trivalent, with its 4f electrons held in the core, so their moment and levels are left out. Its PAW file is pslibrary's, regenerated with an added f projector that was set by agreement with VASP.", "Holding 4f in the core leaves false steps in formation energy from one lanthanide to the next. The energy above the hull mostly cancels these steps. A frozen 4f shell overstates the lanthanides' contraction. In our r²SCAN tests against measured cells, insulators' volumes were typically 2% too large with Pr or Nd and 1 to 2% too small with Dy to Tm, against 0.5% too large with Y, La or Lu."], "caution": "Some of these results are doubtful; see the notes after them.", "structure": {"cell": {"a": 14.581, "c": 10.064}, "sites": [["Tb", "3a", 0, 0, 0], ["Tb", "18f", 0.0455, 0.1673, 0.3505], ["Rh", "3b", 0, 0, 0.5], ["Br", "18f", 0.0187, 0.5877, 0.1612], ["Br", "18f", 0.0495, 0.1798, 0.8434]], "relaxed_in": "r²SCAN+rVV10", "before_relaxation": {"source": "a calculated one from the Materials Project", "space_group": "R-3", "cell": {"a": 14.752, "c": 10.365}, "sites": [["Tb", "3a", 0, 0, 0], ["Tb", "18f", 0.0434, 0.166, 0.3559], ["Rh", "3b", 0, 0, 0.5], ["Br", "18f", 0.0186, 0.5851, 0.1573], ["Br", "18f", 0.0471, 0.1725, 0.8396]]}}, "values": {"formation_energy_eV_per_atom": -1.849, "energy_above_hull_meV_per_atom": 7, "band_gap_eV": 0.16, "gap_is_direct": false, "least_direct_gap_eV": 0.18, "density_g_per_cm3": 5.84, "volume_Å3_per_atom": 30.89, "magnetic_order_without_4f_moments": "none", "dimensions_of_bonding": 3, "is_polar": false, "nearest_neighbours_Å": {"Tb–Rh": 2.65, "Tb–Br": 2.83}, "neighbours": {"Tb1": "6 Br at 2.83 Å [TbBr₆ octahedron]", "Tb2": "1 Rh at 2.65 Å, 5 Br at 2.91 to 3.00 Å and 4 Tb (2 at 3.72 and 2 at 3.78 Å)", "Rh": "6 Tb at 2.65 Å [octahedron]", "Br1": "3 Tb (1 at 2.91, 1 at 2.92 and 1 at 3.00 Å)", "Br2": "3 Tb (1 at 2.83, 1 at 2.99 and 1 at 3.00 Å)"}, "lowest_mixture_of_other_formulas": [{"formula": "Tb6RhBr10", "space_group": "P-1", "share_of_atoms": 0.85, "formation_energy_eV_per_atom": -1.841, "structure_is_from": "the Materials Project"}, {"formula": "TbBr2", "space_group": "P6_3/mmc", "share_of_atoms": 0.15, "formation_energy_eV_per_atom": -1.946, "structure_is_by_analogy": true}], "energy_above_that_mixture_meV_per_atom": 7}, "notes_on_the_results": {"notes": ["A learned potential took the relaxation's first steps, and DFT finished it. Its relaxation looked for no distortion of lower symmetry, except any that an order of spins or orbitals brings. A separate calculation of its harmonic phonons, in the same method, gave an imaginary mode. That may mean that the crystal would distort at 0 K. These values are for the structure as given.", "With a gap as narrow as this crystal's, r²SCAN+rVV10 can put the wrong valley lowest, as it does in Ge.", "Through its 6 Br, Tb1 shares edges with 6 Tb. Through its 5 Br, Tb2 shares edges with 2 Tb, and corners with 6 Tb (Tb–Br–Tb 78 to 174°). That count leaves out Rh.", "The formation energy is relative to hcp Tb (taken without spin, though weak 5d moments would lower that metal by about 20 meV per atom in r²SCAN with 4f frozen), fcc Rh and solid Br₂.", "No moments survive from a start with parallel spins.", "The band gap is indirect, from a point near k = (0.37, −0.03, 0.18) to a point near k = (0, 0, 0.4). At their nearest, the two edges' k-points lie 0.22 Å⁻¹ apart. The least direct gap lies at a point near k = (0.44, −0.06, 0.33). Here k is in the reciprocal axes of the conventional cell.", "In r²SCAN+rVV10, a gap as narrow as this crystal's is often half the real one, or less."]}, "run_times": {"relaxation_and_ground_state": ["The learned potential PET-OMat, first guess at the structure, which DFT may not use (20 atoms): 11 s on 4 vCPUs (AMD EPYC).", "Our DFT code, r²SCAN+rVV10 single point, 3 runs (20 atoms): from 7 s (3×3×3 k-mesh, spin-polarised) to 8 s (3×3×3 k-mesh, spin-polarised, light settings) on 16 vCPUs (AMD EPYC), summing to 23 s.", "Our DFT code, r²SCAN+rVV10 single point (20 atoms, 3×3×3 k-mesh, light settings): 11 s on 4 vCPUs (AMD EPYC).", "Our DFT code, r²SCAN+rVV10 relaxation (20 atoms, 28 k-points, 7 steps): 20 s on 16 vCPUs (AMD EPYC).", "Our DFT code, r²SCAN+rVV10 single point with band energies, 3 runs (20 atoms, 54 k-points): from 13 s (bands at 41 k-points) to 17 s (bands at 54 k-points) on 16 vCPUs (AMD EPYC), summing to 43 s.", "Together these used 24 vCPU-minutes."]}}